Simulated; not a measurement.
{"formula": "Sc2Zr5O13", "space_group": "R3", "property": "phonon spectrum", "method": {"name": "harmonic phonons by finite displacements in r²SCAN", "program": "The DFT code for the forces and phonopy 4.13 for the interpolation, with our own scripts for the force constants and sums", "known_error": "In our tests of r²SCAN on insulators without moments, the highest optical frequency at Γ, without any longitudinal shift, was typically 1.3% from the measured one (91 crystals) and the entropy at 298 K 1.2% (62), with nine in ten within about 6 and 4%, but one soft polar mode was 30% too low."}, "notes": ["The force constants are from frozen waves at 4 distinct wavevectors, on a superlattice that is at least 16 Å across.", "The LO–TO splitting is from Born charges and ε∞ found by perturbation theory with r²SCAN.", "The optical frequencies at Γ are without the shift of the longitudinal modes.", "The sums over the modes are given whether or not the crystal survives to each temperature, and leave out anharmonicity and thermal expansion.", "An instability between the calculated wavevectors could be missed, as could a weak one to a uniform strain.", "The Debye temperature is that of a Debye spectrum with the same mean frequency, and can lie far from the usual one, which rests on the sound waves.", "The dispersion's lines are in the reciprocal axes of the conventional cell, and run from Γ up to the wave that doubles the primitive cell. A point with * is interpolated, which is least sure for the lowest branches, and can make a real mode imaginary. At ζ = 0 the longitudinal modes have their shift for that direction. Only the lowest and the highest modes are listed, and … stands for the rest.", "Wavevectors q are in the reciprocal axes of the conventional cell.", "The remaining notes are on the crystal's structure and ground state.", "The gap in r²SCAN is typically 20 to 30% too narrow, by our tests."], "structure": {"cell": {"a": 9.57, "c": 17.37}, "sites": [["Sc", "3a", 0, 0, 0], ["Sc", "9b", 0.0394, 0.2648, 0.6652], ["Zr", "3a", 0, 0, 0.4978], ["Zr", "9b", 0.0356, 0.2266, 0.1703], ["Zr", "9b", 0.1041, 0.705, 0.9905], ["Zr", "9b", 0.1473, 0.7061, 0.4848], ["O", "3a", 0, 0, 0.1358], ["O", "3a", 0, 0, 0.8488], ["O", "9b", 0.0168, 0.8189, 0.4358], ["O", "9b", 0.0245, 0.1953, 0.2945], ["O", "9b", 0.0386, 0.2509, 0.791], ["O", "9b", 0.0728, 0.2387, 0.045], ["O", "9b", 0.1173, 0.7013, 0.8643], ["O", "9b", 0.1468, 0.4659, 0.2189], ["O", "9b", 0.1572, 0.6925, 0.3604], ["O", "9b", 0.1671, 0.7324, 0.6123]], "relaxed_in": "r²SCAN", "starting_structure": "a calculated one from the Materials Project"}, "values": {"has_imaginary_modes": false, "highest_frequency_cm-1": 760, "optical_frequencies_at_gamma_cm-1": [75, 92, 92, 95, 120, 120, 122, 141, 141, 141, 146, 155, 155, 157, 162, 162, 177, 177, 187, 187, 190, 195, 195, 199, 211, 211, 216, 228, 231, 231, 239, 241, 241, 247, 265, 267, 267, 284, 284, 284, 293, 293, 299, 305, 305, 307, 314, 314, 319, 320, 320, 324, 324, 326, 338, 338, 343, 347, 347, 349, 366, 366, 370, 375, 375, 386, 392, 392, 398, 398, 399, 411, 411, 413, 419, 432, 432, 433, 454, 463, 468, 468, 474, 474, 484, 494, 494, 506, 513, 513, 519, 519, 520, 531, 538, 538, 545, 557, 557, 575, 575, 576, 596, 610, 619, 619, 626, 626, 639, 674, 674, 709, 709, 718, 734, 734, 753], "highest_longitudinal_frequency_at_gamma_cm-1": 755, "frequencies_at_zone_boundary_cm-1": {"q = (0, 0, 3/2)": [35, 91, 91, 105, 105, 110, 122, 130, 130, 131, 135, 135, 141, 141, 152, 156, 156, 156, 171, 171, 174, 184, 184, 187, 202, 202, 203, 210, 216, 216, 230, 231, 231, 235, 241, 248, 248, 262, 262, 262, 270, 278, 278, 284, 284, 294, 302, 302, 304, 308, 308, 319, 319, 331, 331, 332, 334, 340, 340, 345, 349, 349, 362, 368, 368, 372, 377, 377, 382, 389, 389, 402, 402, 406, 409, 422, 422, 429, 446, 446, 461, 461, 463, 484, 484, 485, 495, 495, 505, 506, 514, 514, 520, 521, 521, 529, 536, 539, 539, 552, 552, 568, 568, 579, 598, 608, 608, 610, 632, 632, 644, 658, 678, 678, 706, 706, 723, 729, 729, 760], "q = (1/2, 0, 1/2)": [58, 76, 80, 86, 92, 102, 109, 117, 120, 124, 130, 137, 140, 146, 150, 154, 157, 166, 172, 176, 180, 182, 187, 189, 192, 202, 203, 207, 211, 217, 220, 227, 230, 236, 243, 248, 251, 257, 263, 266, 269, 276, 278, 285, 287, 292, 296, 304, 307, 314, 316, 318, 323, 327, 328, 336, 341, 342, 343, 345, 349, 352, 355, 362, 364, 366, 379, 383, 392, 394, 396, 402, 406, 409, 411, 415, 425, 432, 440, 447, 452, 455, 464, 466, 474, 481, 484, 488, 492, 499, 505, 511, 516, 521, 526, 531, 535, 543, 543, 550, 553, 566, 570, 590, 597, 612, 618, 618, 629, 633, 642, 669, 676, 696, 701, 715, 718, 731, 737, 756], "q = (0, 1/2, 1)": [59, 83, 94, 96, 100, 107, 113, 122, 125, 130, 133, 136, 138, 140, 143, 148, 154, 162, 168, 173, 177, 184, 185, 187, 196, 199, 207, 210, 216, 220, 224, 231, 239, 244, 245, 248, 252, 256, 262, 267, 270, 274, 279, 284, 286, 292, 297, 298, 305, 306, 310, 316, 319, 321, 328, 334, 336, 340, 347, 350, 351, 358, 358, 362, 364, 370, 380, 384, 385, 392, 394, 399, 403, 406, 413, 423, 425, 431, 438, 445, 450, 454, 467, 473, 476, 485, 490, 494, 498, 503, 507, 513, 516, 519, 526, 531, 533, 538, 541, 548, 551, 563, 570, 593, 594, 611, 616, 622, 628, 632, 653, 668, 677, 689, 694, 710, 712, 732, 737, 757]}, "dispersion_cm-1": {"(ζ, 0, 0)": {"ζ = 0": [0, 0, 0, 75, 92, 95, 99, 120, 120, 122, 141, 141, 141, 145, 155, 155, 157, 162, 162, "…", 718, 720, 734, 735, 753], "ζ = 3/4*": [55, 75, 83, 100, 105, 111, 115, 118, 124, 131, 132, 137, 140, 145, 147, "…", 710, 718, 730, 735, 758], "ζ = 3/2": [59, 83, 94, 96, 100, 107, 113, 122, 125, 129, 133, 136, 138, 140, 143, "…", 710, 712, 732, 737, 757]}, "(ζ, ζ, 0)": {"ζ = 0": [0, 0, 0, 75, 92, 95, 99, 120, 120, 122, 141, 141, 141, 145, 155, 155, 157, 162, 162, "…", 718, 720, 734, 735, 753], "ζ = 1/3*": [62, 84, 93, 95, 98, 104, 108, 111, 117, 123, 131, 136, 141, 143, 148, "…", 705, 718, 731, 737, 756], "ζ = 1/2": [59, 83, 94, 96, 100, 107, 113, 122, 125, 129, 133, 136, 138, 140, 143, "…", 710, 712, 732, 737, 757]}, "(0, 0, ζ)": {"ζ = 0": [0, 0, 0, 89, 92, 92, 95, 120, 120, 122, 141, 141, 141, 146, 155, 155, 157, 162, 162, 177, 177, 187, 187, 195, 195, "…", 694, 709, 709, 725, 734, 734, 755], "ζ = 3/4*": [60, 62, 69, 94, 103, 110, 111, 118, 120, 123, 135, 139, 143, 144, 149, "…", 710, 724, 730, 733, 757], "ζ = 3/2": [35, 91, 91, 105, 105, 110, 122, 130, 130, 131, 135, 135, 141, 141, 152, 156, 156, 156, 171, 171, 174, 184, 184, "…", 678, 678, 706, 706, 723, 729, 729, 760]}}, "density_of_states": {"bin_width_cm-1": 40, "percent_of_modes": [0, 2, 5, 7, 7, 7, 7, 8, 9, 7, 6, 5, 7, 6, 3, 4, 2, 3, 3]}, "mean_frequency_cm-1": 367, "mean_frequency_by_element_cm-1": {"Sc": 256, "Zr": 219, "O": 442}, "debye_temperature_of_the_mean_frequency_K": 705, "widest_gap_cm-1": 15, "branch_groups": [{"branches": 105, "range_cm-1": [0, 598], "kinetic_energy_percent": {"O": 61, "Zr": 28, "Sc": 11}}, {"branches": 14, "range_cm-1": [608, 738], "kinetic_energy_percent": {"O": 95}}, {"branches": 1, "range_cm-1": [753, 760], "kinetic_energy_percent": {"O": 96}}], "zero_point_energy_meV_per_atom": 68.3, "vibrational_free_energy_meV_per_atom": {"50 K": 68, "100 K": 67, "200 K": 60, "298 K": 45, "600 K": -36, "1000 K": -198}, "vibrational_entropy_J_per_K_mol_atoms": {"50 K": 0.8, "100 K": 3.6, "200 K": 11.0, "298 K": 17.7, "600 K": 32.6, "1000 K": 44.8}, "isochoric_heat_capacity_J_per_K_mol_atoms": {"50 K": 2.0, "100 K": 6.8, "200 K": 14.7, "298 K": 18.9, "600 K": 23.1, "1000 K": 24.2}, "isochoric_specific_heat_at_298_K_J_per_g_K": 0.502, "mean_on_site_force_constant_N_per_m": {"Sc": 208, "Zr": 331, "O": 208}, "rms_displacement_along_one_axis_at_298_K_Å": {"Sc": 0.078, "Zr": 0.06, "O": 0.077}, "rms_displacement_along_one_axis_at_0_K_Å": {"Sc": 0.043, "Zr": 0.033, "O": 0.054}, "rms_displacement_by_axis_at_298_K_Å": {"Sc": {"c": 0.097, "perpendicular to c": 0.066}, "Zr": {"c": 0.06, "perpendicular to c": 0.06}, "O": {"c": 0.077, "perpendicular to c": 0.078}}}, "ground_state": {"method": "r²SCAN", "program": "dft", "energy_above_hull_meV_per_atom": 38, "magnetic_order": "none"}, "notes_on_the_results": {"notes": ["The zone's boundary is listed only where a wave doubles the cell. The softest mode there has 52% of its kinetic energy on Sc and 39% on O. Sc moves furthest."]}, "run_times": {"this_property": ["r²SCAN single point (40 atoms, 32 k-points): 97 s on 4 vCPUs (Intel Xeon).", "r²SCAN single point, 360 runs: from 12 s (40 atoms, 32 k-points) to 2.8 min (80 atoms, 16 k-points) on 16 vCPUs, summing to 5.1 h.", "r²SCAN DFPT permittivity and Born charges with their ground state (40 atoms, 3×3×3 k-mesh, further k-points of its own for the field's response): 17 s on 16 vCPUs (AMD EPYC).", "phonopy, phonon spectrum and thermal properties from given force constants (40 atoms): 14 s on 4 vCPUs (AMD EPYC).", "phonopy, phonon density of states from given force constants (40 atoms): 6 s on 4 vCPUs (AMD EPYC).", "phonopy, phonon dispersion from given force constants (40 atoms): 3 s on 4 vCPUs (AMD EPYC).", "Together these used 82 vCPU-hours."]}}